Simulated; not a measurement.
{"formula": "Sr3LaMn4O10", "space_group": "Pm", "property": "magnetic ground state among collinear orders", "method": {"name": "r²SCAN+U (U = 1.7 eV on Mn)", "program": "dft", "known_error": "On oxides and halides with a U in our tests, it told rightly whether a magnet has a net moment or is an antiferromagnet in 158 of 184, missed measured ordered moments by 0.3 μB on average, and gave an order to 10 of 11 that really have none. Its competing phases and elements may have used any of our builds. Put on one zero, their energies agreed within 0.13 meV per atom in nine of ten, but about one magnetic run in fifty ended in another state."}, "notes": ["The moments are spins alone, and a site's is that within a sphere whose radius is about 0.4 of its atom's shortest bond.", "A label such as Mn1 counts that element's sites, in the structure's order.", "Moments that are too large can reverse the polarisation's sign, as they do in iron."], "caution": "Some of these results are doubtful; see the notes after them.", "structure": {"cell": {"a": 5.517, "b": 3.931, "c": 10.678, "beta": 89.93}, "sites": [["Sr", "1a", 0, 0, 0], ["Sr", "1a", 0.0866, 0, 0.51], ["Sr", "1a", 0.4999, 0, 0.7754], ["La", "1a", 0.5981, 0, 0.2765], ["Mn", "1b", 0.0231, 0.5, 0.7608], ["Mn", "1b", 0.068, 0.5, 0.2582], ["Mn", "1b", 0.5211, 0.5, 0.0204], ["Mn", "1b", 0.5632, 0.5, 0.5213], ["O", "1a", 0.0781, 0, 0.2477], ["O", "1a", 0.4992, 0, 0.0446], ["O", "1a", 0.5779, 0, 0.5262], ["O", "1a", 0.9988, 0, 0.7453], ["O", "1b", 0.2468, 0.5, 0.9153], ["O", "1b", 0.2913, 0.5, 0.6386], ["O", "1b", 0.3643, 0.5, 0.352], ["O", "1b", 0.7468, 0.5, 0.8682], ["O", "1b", 0.7822, 0.5, 0.1466], ["O", "1b", 0.8455, 0.5, 0.414]], "relaxed_in": "r²SCAN+U (U = 1.7 eV on Mn)", "starting_structure": "a calculated one from the Materials Project"}, "values": {"magnetic_order": "ferrimagnetic", "kind_of_order_is_decided_in_this_method": false, "net_moment_μB_per_formula_unit": 0.2, "magnetisation_T": 0.01, "site_moments_μB": {"Mn1": -3.41, "Mn2": 3.48, "Mn3": -3.39, "Mn4": 3.49, "O5": -0.04, "O7": 0.04, "O8": -0.04, "O10": 0.05}, "spin_polarisation_at_fermi_level_percent": -6, "list_of_orders": [{"order": "the ground state's order (spins opposed in all of the Mn2–Mn3 pairs at 3.62 Å, all of the Mn1–Mn4 pairs at 3.66 Å, none of the Mn1–Mn3 pairs at 3.90 Å, none of the Mn2–Mn4 pairs at 3.91 Å, all of the Mn1–Mn4 pairs at 3.95 Å and all of the Mn2–Mn3 pairs at 3.96 Å)", "energy_meV_per_magnetic_atom": -16.2}, {"order": "spins opposed in none of the Mn2–Mn3 pairs at 3.62 Å, all of the Mn1–Mn4 pairs at 3.66 Å, none of the Mn1–Mn3 pairs at 3.90 Å, none of the Mn2–Mn4 pairs at 3.91 Å, all of the Mn1–Mn4 pairs at 3.95 Å and none of the Mn2–Mn3 pairs at 3.96 Å", "energy_meV_per_magnetic_atom": -12.4}, {"order": "spins opposed in all of the Mn2–Mn3 pairs at 3.62 Å, all of the Mn1–Mn4 pairs at 3.66 Å, none of the Mn1–Mn3 pairs at 3.90 Å, all of the Mn2–Mn4 pairs at 3.91 Å, all of the Mn1–Mn4 pairs at 3.95 Å and all of the Mn2–Mn3 pairs at 3.96 Å", "energy_meV_per_magnetic_atom": -11.3}, {"order": "parallel spins", "energy_meV_per_magnetic_atom": 0}, {"order": "spins opposed in all of the Mn2–Mn3 pairs at 3.62 Å, all of the Mn1–Mn4 pairs at 3.66 Å, all of the Mn1–Mn3 pairs at 3.90 Å, all of the Mn2–Mn4 pairs at 3.91 Å, all of the Mn1–Mn4 pairs at 3.95 Å and all of the Mn2–Mn3 pairs at 3.96 Å", "energy_meV_per_magnetic_atom": 170}]}, "ground_state": {"method": "r²SCAN+U", "program": "dft", "energy_above_hull_meV_per_atom": 1}, "notes_on_the_results": {"notes": ["Another order lies about as low in the rougher runs, and the net moment is small, so the kind of order isn't decided.", "By their coarse meshes of k-points, the list's energies can be several meV off.", "The polarisation is averaged over about 0.1 eV, and is negative since it favours the minority spin.", "Spins are opposed in all of the Mn2–Mn3 pairs at 3.56 Å and in all of the Mn1–Mn4 pairs at 3.61 Å. The pairs that O bridges at over 140° are Mn–O–Mn at 3.93 Å (153 to 178°), 1/5 opposed.", "This is the lowest state found from 35 collinear starts. The list's distances and energies, per Mn, are from rougher runs with fewer k-points, on the structure relaxed from parallel spins. With the two compared states relaxed and with the full k-points, this state lies 19.8 meV per Mn below parallel spins. The list leaves out further states, from −11.1 up.", "The electrons with a U may settle in several states, and this is the lowest that a search found in this cell.", "The ground state's Fermi level lies about 1.1 eV above a gap of about 0.3 eV, with 1 electron between them for every 18 atoms.", "The crystal comes out as a metal with its U, which suits insulators: a U favours moments, and an order of charges or orbitals that would open a gap can be missed."]}}